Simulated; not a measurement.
{"step": "Al(CH3)2* + RuF5* → Al(CH3)2F* + RuF4*", "face": "RuAl(110)", "about": "Part of a network of reactions for the thermal atomic layer deposition of RuAl on itself. The slab was cut from the crystal at rev-vdW-DF2's lattice (a = 2.993 Å), and is 6.3 Å thick, with its lowest 50% of atoms held and Al and Ru outermost. In rev-vdW-DF2 its surface energy is 42% above that of the lowest face that was tried, (100), at chemical potentials midway between those of the film's equilibria with its two neighbouring solids. In rev-vdW-DF2's tests of this slab with Cl, CO and an adatom, a finer k-mesh than the energies' moved an energy of adsorption by up to 0.007 eV (0.4%), a wider cell (where the site was the same) by 0.01 eV (0.6%), and more held layers by 0.05 eV (2.7%), where the percentages are of those energies' mean size. The clean slab has no moment in rev-vdW-DF2, but r²SCAN+rVV10 has a magnetic state that is 1 meV an atom lower, which isn't used.", "method": "Plane-wave PAW DFT in our DFT code. rev-vdW-DF2 made the structures and vibrations, from starts that learned potentials proposed, and r²SCAN+rVV10, optB88-vdW and RPBE are single points on those structures. optB88-vdW is close kin to rev-vdW-DF2, so their agreement shows little, and RPBE has no dispersion, so it binds large fragments too weakly. A star marks what is adsorbed. Each fragment is alone in its cell on a clean face, where a film that grows is crowded and rough. Energies are electronic, with no zero-point energy unless they say so. The slab is Al32Ru32, with its lowest 32 atoms held, in a cell of 1.01 nm² by 25 Å, with a dipole correction. Its k-mesh is 2×2 shifted for structures and 3×3 for energies, which are extrapolated from a Gaussian smearing of 0.2 eV. Each energy had a search for lower electronic states. rev-vdW-DF2's also tested for a magnet, and the other methods have spin only where it found one. Wavenumbers are with the slab held still, so by the reduced mass the stretch of a bond to one of its atoms is too low, by up to about half where that atom is much the lighter. Reactants and products are each at their lowest found, and apart, from runs that aren't among those timed here. For a metal complex that any cycle doses, a whole silane, H2, O2, O3 and N2O, that is only among the forms in which it lands from the gas. Atoms count as bonded within 1.22 times the sum of their covalent radii plus 0.1 Å, and hollows of different stacking aren't told apart.", "search": "The learned potential PET-MAD began 36 scans and 80 guesses with the bonds half made, and refined the lowest, which it also tried at 24 other places. Another learned potential climbed from 32 copies of the lowest tops. DFT tried 1 of the lowest paths, and a lower one may exist. Moves between sites and conformers are taken to be faster than the step. One calculator jumped between all these structures, which is the likely cause of any warning on its trajectory's energy.", "known_errors": ["Against 15 barriers of small molecules on Ru, Rh, Ir and NiAl, derived from measurements (three are those of functionals that match molecular beams, one of them RPBE), the mean absolute error was 0.41 eV (46% of the mean size) in rev-vdW-DF2, 0.50 (55%) in r²SCAN+rVV10, 0.35 (39%) in optB88-vdW and 0.16 (18%) in RPBE. On average rev-vdW-DF2 put the 7 from the gas 0.56 eV (77%) too low, the 5 splittings on the surface 0.29 eV (31%) too low and the 3 recombinations 0.28 eV (22%) too high. In rev-vdW-DF2, 29 differences between them of over 0.2 eV (0.87 on average) were 58% off, and 86% had the right sign. So rev-vdW-DF2 missed our pass mark (0.2 eV and 25%, with differences under 50% off and 85% right in sign). RPBE met it. Trends between faces are barely tested. No measured case had a halogen, a precursor or a large ligand, or was on Mo or a silicide.", "In all 26 whole reactions that were checked against tabulated enthalpies (of metal halides, carbonyls and RuO₄), all four methods put the way from the gaseous precursor to the film too far uphill, by a mean 1.6 to 1.9 eV a molecule (47% to 57% of the mean size). Their spread doesn't show this error, and how it's shared among the steps is unknown.", "A random 162 steps were searched again on PET-MAD alone, about three times as hard and from another seed. In rev-vdW-DF2 its top was over 0.1 eV lower (about 14% of a typical barrier) in 24, and that much higher in 11. Only 10 of the lower ones were converged saddles that lead to the products, and those were at most 0.5 eV lower.", "As a test of the program alone, VASP made r²SCAN+rVV10 single points on the same structures for 1099 steps of smaller fragments without spin. Its barriers differed from our DFT code's by a mean 0.004 eV (0.6% of their mean size), and by at most 0.03."], "outcome": "The top is a saddle that was converged on DFT's forces, with a negative curvature along its mode. DFT relaxations from its two sides gave the structures before and after it. Those could stop at 0.05 eV/Å, so either may be a shelf and no true minimum.", "top_above_the_reactants_eV": {"rev-vdW-DF2": 0.2, "r²SCAN+rVV10": 0.11, "optB88-vdW": 0.25, "RPBE": 0.28, "range": "0.17 eV, 81% of their mean size (0.14 eV without RPBE)"}, "reaction_energy_eV": {"rev-vdW-DF2": -1.58, "r²SCAN+rVV10": -1.54, "optB88-vdW": -1.66, "RPBE": -1.47, "range": "0.19 eV, 12% of their mean size (0.12 eV without RPBE)", "signs": "agree"}, "rates": {"about": "By transition-state theory, at kT/h over the highest in free energy of the top and the two sides, with no tunnelling, diffusion or count of equivalent paths. Where two fragments meet, a constant is per site, and is to be multiplied by both coverages. The adsorbate's atoms vibrate harmonically on a rigid slab, with imaginary modes and those under 50 cm⁻¹ raised to that, which understates the entropy of what is loosely bound.", "°C": [200, 300, 400], "forward": {"rev-vdW-DF2_zero_point_change_to_the_top_eV": 0.01, "rev-vdW-DF2_prefactor_over_the_top_at_300_°C_per_s": "9.9e+11", "log10_rate_constant_per_s": {"rev-vdW-DF2": [9.8, 10.2, 10.5], "r²SCAN+rVV10": [10.8, 11.0, 11.1], "optB88-vdW": [9.3, 9.7, 10.1], "RPBE": [9.0, 9.5, 9.9], "range": [1.8, 1.5, 1.2], "range_without_RPBE": [1.5, 1.3, 1.0]}}, "backward": {"rev-vdW-DF2_zero_point_change_to_the_top_eV": 0.0, "rev-vdW-DF2_prefactor_over_the_top_at_300_°C_per_s": "5.5e+12", "log10_rate_constant_per_s": {"rev-vdW-DF2": [-6.2, -2.9, -0.5], "r²SCAN+rVV10": [-4.8, -1.7, 0.4], "optB88-vdW": [-7.6, -4.0, -1.5], "RPBE": [-5.9, -2.6, -0.3], "range": [2.8, 2.3, 1.9], "range_without_RPBE": [2.8, 2.3, 1.9]}}}, "in_rev-vdW-DF2": {"apart": {"Al(CH3)2*": "Al to 2 Al and 2 Ru; C to 1 Ru", "RuF5*": "Ru to 2 Al and 1 Ru; F to 1 Al (×4)", "Al(CH3)2F*": "Al to 2 Al and 2 Ru; C to 1 Ru; F to 1 Al", "RuF4*": "Ru to 4 Al and 1 Ru; F to 1 Al (×4)"}, "along_the_path": {"before": {"eV_against_the_top_on_the_structures_mesh": -0.24, "parting_Ru10–F14_Å": 2.0, "forming_Al1–F14_Å": 4.3, "bonded": "Al to 2 Al and 2 Ru; C to 1 Ru; Ru to 2 Al and 2 Ru; F to 1 Al (×2); F to 1 Ru (×2)"}, "top": {"eV_against_the_top_on_the_structures_mesh": 0.0, "parting_Ru10–F14_Å": 2.18, "forming_Al1–F14_Å": 3.4, "bonded": "Al to 2 Al and 2 Ru; C to 1 Ru; Ru to 2 Al and 2 Ru; F to 1 Al (×2); F to 1 Al and 1 Ru; F to 1 Ru"}, "after": {"eV_against_the_top_on_the_structures_mesh": -1.35, "parting_Ru10–F14_Å": 3.65, "forming_Al1–F14_Å": 1.83, "bonded": "Al to 2 Al and 2 Ru; C to 1 Ru; Ru to 2 Al and 2 Ru; F to 1 Al (×3); F to 1 Ru"}}, "at_the_top": {"bonds_to_the_slab_Å": {"Al1–Ru(s)": [2.5, 2.51], "Al1–Al(s)": [2.88, 2.93], "C6–Ru(s)": [2.39], "Ru10–Ru(s)": [2.48, 2.59], "Ru10–Al(s)": [2.81, 2.91], "F12–Al(s)": [1.85], "F13–Al(s)": [1.84], "F14–Al(s)": [2.25], "F14–Ru(s)": [2.27], "F15–Ru(s)": [2.17]}, "own_bonds_Å": {"Al1–C2": 1.96, "Al1–C6": 2.09, "Ru10–F11": 1.91, "Ru10–F12": 2.03, "Ru10–F13": 2.11, "Ru10–F14": 2.18, "Ru10–F15": 1.98}, "bader_charge_e": -1.36, "bader_charges_e": {"Al1": 1.97, "C2": -0.72, "C6": -0.62, "Ru10": 1.25, "F11": -0.56, "F12": -0.77, "F13": -0.79, "F14": -0.73, "F15": -0.59}, "work_function_eV": {"clean": 4.91, "with_it": 5.7}, "d_band_centre_of_the_bonded_atoms_when_clean_eV": -0.83, "largest_move_of_a_slab_atom_Å": 0.28, "wavenumbers_cm-1": "105i 26 63 72 84 92 114 134 141 148 153 164 186 200 212 217 241 264 277 293 307 326 354 415 432 466 480 484 575 626 629 679 695 1156 1174 1368 1379 1388 1405 2898 2931 2975 3000 3010 3040", "structure_Å": "Al1 0.00 0.00 2.02; C2 0.63 0.74 3.72; H3 1.08 -0.07 4.32; H4 1.38 1.53 3.56; H5 -0.21 1.17 4.27; C6 -1.40 -1.48 2.49; H7 -2.00 -0.74 3.03; H8 -2.08 -2.31 2.27; H9 -0.65 -1.92 3.18; Ru10 1.65 -4.79 2.00; F11 1.72 -4.54 3.89; F12 -0.20 -3.97 1.97; F13 3.47 -5.86 2.07; F14 2.11 -2.66 1.83; F15 0.92 -6.62 2.19; Al(s) 1.63 -1.36 0.06; Al(s) -1.74 1.10 -0.07; Ru(s) 0.88 1.12 -0.04; Ru(s) -1.01 -1.32 0.14; Al(s) -0.17 -3.77 0.13; Al(s) 3.48 -6.27 0.27; Ru(s) 2.58 -3.79 -0.07; Ru(s) 0.82 -6.28 0.04"}}, "notes_on_the_results": {"doubts": ["RuF4* has a moment, but r²SCAN+rVV10 would make the whole slab a magnet. So that method ran without spin, and its energy includes rev-vdW-DF2's change with spin, of -0.00 eV."]}, "run_times": ["a search for a fragment's poses with the learned potential PET-MAD (73 atoms): 451 s on 16 vCPUs (AMD EPYC).", "a search for a step's saddles with the learned potential PET-MAD (79 atoms): 2,632 s on 16 vCPUs (AMD EPYC).", "rev-vdW-DF2 search for a saddle and its ends in our DFT code, with the learned potential PET-MAD choosing the steps (79 atoms): 999 s on 16 vCPUs (Intel Xeon).", "rev-vdW-DF2 relaxation of a slab in our DFT code (64 atoms): 22 s on 16 vCPUs (AMD EPYC).", "rev-vdW-DF2 single point on a slab in our DFT code, with a search for lower electronic states, 3 runs (64 to 79 atoms): 15 to 615 s each on 16 vCPUs (AMD EPYC, Intel Xeon).", "r²SCAN+rVV10 single point on a slab in our DFT code, with a search for lower electronic states, 2 runs (64 to 79 atoms): 125 to 202 s each on 16 vCPUs (AMD EPYC, Intel Xeon).", "optB88-vdW single point on a slab in our DFT code, with a search for lower electronic states, 2 runs (64 to 79 atoms): 29 to 144 s each on 16 vCPUs (AMD EPYC, Intel Xeon).", "RPBE single point on a slab in our DFT code, with a search for lower electronic states, 2 runs (64 to 79 atoms): 24 to 66 s each on 16 vCPUs (AMD EPYC, Intel Xeon).", "searches for saddles and their ends with a learned potential, and not DFT (79 atoms): 44 s on one shared H100.", "rev-vdW-DF2 force constants of an adsorbate by finite differences in our DFT code, 3 runs (79 atoms): 676 to 1,118 s each on 16 vCPUs (Intel Xeon)."]}